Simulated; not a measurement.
{"film": "amorphous Hf₂Si₂O₅N₂", "guest": "W", "charge": "+3", "method": "Plane-wave PAW DFT in our DFT code, at Γ, in fixed periodic cells with one added atom of the guest. Many starts were proposed by a learned potential, and r²SCAN found every structure here, with a cutoff of 330 eV, coarse grids and a held total spin. Energies are single points at those structures, with a free spin and the program's search for lower electronic states, in r²SCAN, r²SCAN+rVV10 and PBEsol at 570 eV, and in HSE06 and DD-PBE0 at 510 eV. (The cutoffs are smooth, and the program's warnings quote their upper ends, 10% higher.) Another method may prefer another site, spin or path than r²SCAN's. DD-PBE0 is PBE0 with 1/ε∞ of exact exchange, here 0.27. A full shell with a wide gap was tested for a magnetic state only in r²SCAN. There is no spin–orbit coupling, and no thermal or zero-point term. A cell's highest filled and lowest empty Kohn–Sham levels are given where they lie at the guest, shifted for its images, which can put them outside the gap.", "cells": "The film is modelled by 6 periodic cells, with no surface, which were chosen from 12 for a low energy, a wide gap and few dangling bonds. First the learned potential PET-MAD-S 1.6 quenched them from the melt at a median rate of about 70 K/ps, with springs to keep hot anions from pairing. r²SCAN, in an earlier build of our DFT code, then aged each by keeping whichever of over 100 local disturbances lowered it, and r²SCAN+rVV10 relaxed it to zero stress. This record uses 2 of them.", "check_against_measurements": "This film and charge haven't been checked. In the method's main check, which it missed, singly charged ions' barriers in SiO₂ and As₂Se₃ were about a quarter too low. Six looser comparisons were from 56% too low to 31% too high, and four disputed or doubtful measurements were missed by factors of 2 to 9.", "known_errors": "Cells' barriers scatter by a median 21% of their mean. A missed chain leaves a barrier too high, and a missed site too low. Searched twice as hard from another seed, 11 barriers under 2.8 eV moved by a mean of 7% (37% at worst). Higher ones are usually too high: 11 moved by a mean of 12% (39% at worst), mostly downwards. The RPA, at r²SCAN's structures, differed from 113 full shells' barriers by a mean of 4%, and VASP's r²SCAN from 14 barriers by 1%. In cells four times as large, 9 barriers at charge +1 moved by a mean of 1.4%, and 3 other saddles weren't found again. Real films have rarer and deeper traps, and other defects, than a few small cells do.", "film_alone": {"atoms_in_a_cell": {"Hf": 20, "N": 20, "O": 50, "Si": 20}, "density_g_per_cm3": 6.31, "r²SCAN_permittivity_at_Γ_as_a_median_of_three_cells": {"static": 11.9, "optical": 3.76}, "gap_at_Γ_eV": {"r²SCAN": 3.48, "r²SCAN+rVV10": 3.44, "PBEsol": 3.03, "HSE06": 4.38, "DD-PBE0": 5.3}}, "definitions": "A cell's barrier is the highest top on the lowest chain of hops found that takes the guest from its lowest site to a site at least 10 Å away, and counts from the lowest site. The search, in r²SCAN, pulled the guest from the low sites in many directions, ran elastic bands between some of them, converged the saddles that mattered, and relaxed to both sides of each. The other methods were run only at the first site and r²SCAN's one or two highest tops, so they can miss their own highest. It's that atom's own barrier, with no field and no other defect. The charge is the whole cell's, and the barrier has no correction for its images. The film's strain energy is that of its atoms as they stand, with the guest taken away, over the untouched film. Its lasting change compares the last site with the first, each emptied and relaxed. Two of the film's atoms count as bonded up to 0.33 Å over their covalent radii's sum, unless both are Si, Ge, B or P and they share two or more N, O or C neighbours. A bond is listed as broken or made only if their distance also changes by over 0.5 Å, and a metal's contacts with metals, Si or Ge aren't listed.", "this_charge's_mean_energy_over_the_stablest_at_mid-gap_eV": {"r²SCAN": 0.0, "HSE06": 0.0}, "mean_barrier_eV": {"r²SCAN": 3.83, "r²SCAN+rVV10": 3.84, "PBEsol": 3.61, "HSE06": 3.84, "DD-PBE0": 3.88}, "methods_spread_percent_of_r²SCAN's": 7, "methods_agree_on_the_cells'_order": true, "rates": {"about": "log₁₀ of the rate a second of such a move, from each method's mean barrier, with an assumed prefactor of 10¹³ a second, no field, and the film and the charge unchanged. An error of 0.2 eV is 1.5 powers of ten at 400 °C.", "100 °C": {"r²SCAN": -38.7, "r²SCAN+rVV10": -38.9, "PBEsol": -35.8, "HSE06": -38.9, "DD-PBE0": -39.4, "r²SCAN's_slowest_and_fastest_cells": [-45.6, -31.8]}, "400 °C": {"r²SCAN": -15.7, "r²SCAN+rVV10": -15.7, "PBEsol": -14.0, "HSE06": -15.7, "DD-PBE0": -16.0, "r²SCAN's_slowest_and_fastest_cells": [-19.5, -11.8]}}, "by_cell": {"cell 1": {"search": "10 paths that a learned potential proposed, 1116 pulls (38 of them drawing together atoms of the film that had lost a bond) and 30 bands met 490 sites and 87 converged saddles, in 41,792 force calls, of which the last 4,776 gained little or nothing.", "barrier_eV": {"r²SCAN": 3.32, "r²SCAN+rVV10": 3.3, "PBEsol": 3.15, "HSE06": 3.47, "DD-PBE0": 3.5}, "r²SCAN": {"lowest_site": {"film's_bonds_changed": {"broken": {"Hf–N": 1, "Si–N": 1, "Si–O": 1}, "made": {"Hf–O": 1, "Si–N": 1, "Si–O": 1}}, "neighbours_Å": "N 1.97, O 2.06, O 2.11, N 2.16", "guest's_Bader_charge_e": 1.84, "cell's_moment_μB": 3.0, "guest's_Hirshfeld_moment_μB": 2.39, "highest_filled_level": {"over_the_film's_valence_edge_eV": 0.71, "share_on_the_guest": 0.62}, "lowest_empty_level": {"over_the_film's_valence_edge_eV": 2.15, "share_on_the_guest": 0.54}, "film's_strain_energy_eV": 4.37, "atoms_within_3.6_Å_of_the_guest_xyz": "N 0.27 -1.70 -0.95; O 1.65 -0.20 1.22; O 0.15 1.88 0.93; N -1.93 0.82 -0.52; O -2.37 -1.71 0.23; O 1.13 -0.14 -2.83; O -0.20 2.09 -2.25; Si 1.52 -1.62 2.15; Si -1.76 1.54 -2.09; Si 1.15 -1.70 -2.39; O 0.06 -1.28 2.95; Si -3.21 -0.32 -0.07; Hf -1.85 2.38 1.22; Hf 1.84 1.90 2.01; Hf -1.13 -3.11 -0.51; O -1.69 0.87 2.84"}, "highest_top": {"distance_from_the_lowest_site_Å": 9.4, "film's_bonds_changed_since_then": {"broken": {"Hf–O": 4, "Si–N": 1, "Si–O": 1}, "made": {"Hf–N": 2, "Hf–O": 2, "Si–N": 1, "Si–O": 1}}, "neighbours_Å": "O 1.92, O 1.92, O 2.00, O 2.71, O 2.73, Hf 3.36", "guest's_Bader_charge_e": 1.88, "cell's_moment_μB": 3.0, "guest's_Hirshfeld_moment_μB": 2.28, "highest_filled_level": {"over_the_film's_valence_edge_eV": 0.67, "share_on_the_guest": 0.64}, "lowest_empty_level": {"over_the_film's_valence_edge_eV": 1.78, "share_on_the_guest": 0.47}, "film's_strain_energy_eV": 6.76, "atoms_within_3.6_Å_of_the_guest_xyz": "O 0.84 0.88 1.48; O 0.72 -1.71 -0.49; O -1.95 -0.03 -0.42; O -1.82 0.62 1.91; O -0.03 2.72 -0.24; Si 2.39 1.31 1.18; N -0.89 -1.45 -2.56; N 3.06 0.27 0.08; Si -2.29 -0.64 -2.01; O 1.87 -1.98 1.76; Si -3.16 0.60 0.79; Hf -0.22 -2.22 2.51; Hf 2.87 -1.79 -0.19; O 0.41 1.93 -2.88; Si -0.06 3.06 -1.85"}, "hops": [{"top_eV": 1.63, "neighbours_at_the_top_Å": "O 2.04, O 2.13, N 2.16, O 2.17, N 2.20", "next_site_eV": 1.09, "neighbours_there_Å": "O 2.01, O 2.11, N 2.15, N 2.17, O 2.21", "guest_moves_Å": 0.2, "film's_largest_move_Å": 1.4}, {"top_eV": 2.66, "neighbours_at_the_top_Å": "O 1.89, O 1.91, O 1.97, O 2.34, Si 2.60, N 2.72", "next_site_eV": 2.94, "neighbours_there_Å": "O 1.91, O 1.97, N 2.05, O 2.21, O 2.23, Si 2.50", "guest_moves_Å": 2.5, "film's_largest_move_Å": 1.1, "lesser_sites_passed": 3}, {"top_eV": 2.59, "neighbours_at_the_top_Å": "O 1.90, O 1.92, N 2.02, O 2.34, Si 2.42, N 2.65", "next_site_eV": 0.9, "neighbours_there_Å": "O 2.04, N 2.05, O 2.09, N 2.09, O 2.77", "guest_moves_Å": 3.5, "film's_largest_move_Å": 1.3, "lesser_sites_passed": 4}, {"top_eV": 2.68, "neighbours_at_the_top_Å": "O 1.87, O 1.98, N 2.14, N 2.53", "next_site_eV": 1.25, "neighbours_there_Å": "O 1.99, O 2.09, N 2.13, O 2.13, O 2.30", "guest_moves_Å": 3.0, "film's_largest_move_Å": 1.6, "lesser_sites_passed": 5}, {"top_eV": 3.32, "neighbours_at_the_top_Å": "O 1.92, O 1.92, O 2.00, O 2.71, O 2.73, Hf 3.36", "next_site_eV": 2.21, "neighbours_there_Å": "O 1.90, O 1.94, O 2.01, O 2.12, O 2.83, Hf 2.94", "guest_moves_Å": 2.6, "film's_largest_move_Å": 1.9, "lesser_sites_passed": 1}, {"top_eV": 2.94, "neighbours_at_the_top_Å": "O 1.88, O 2.02, O 2.02, O 2.12, N 2.40, Hf 2.78", "next_site_eV": 2.41, "neighbours_there_Å": "O 1.89, O 1.99, O 2.10, O 2.11, N 2.21", "guest_moves_Å": 0.7, "film's_largest_move_Å": 1.1}], "film's_bonds_changed_at_the_end": {"broken": {"Hf–O": 5, "Hf–N": 1, "Si–N": 1, "Si–O": 1}, "made": {"Hf–N": 1, "Hf–O": 4, "Si–N": 1, "Si–O": 2}}, "lasting_change_in_the_film_eV": -0.71}}, "cell 2": {"search": "10 paths that a learned potential proposed, 258 pulls and 16 bands met 224 sites and 52 converged saddles, in 17,614 force calls, of which the last 5,221 gained little or nothing.", "barrier_eV": {"r²SCAN": 4.34, "r²SCAN+rVV10": 4.39, "PBEsol": 4.08, "HSE06": 4.21, "DD-PBE0": 4.26}, "r²SCAN": {"lowest_site": {"film's_bonds_changed": {"broken": {"Hf–O": 10}, "made": {"Hf–O": 8, "Hf–N": 1}}, "neighbours_Å": "O 1.78, O 1.93, O 1.96, O 2.08, Hf 3.08", "guest's_Bader_charge_e": 1.8, "cell's_moment_μB": 1.0, "guest's_Hirshfeld_moment_μB": 0.73, "highest_filled_level": {"over_the_film's_valence_edge_eV": 0.39, "share_on_the_guest": 0.6}, "lowest_empty_level": {"over_the_film's_valence_edge_eV": 2.05, "share_on_the_guest": 0.51}, "film's_strain_energy_eV": 7.41, "atoms_within_3.6_Å_of_the_guest_xyz": "O 0.02 -1.78 0.06; O 1.30 0.37 1.38; O 0.60 1.79 -0.51; O -1.24 0.19 -1.66; Hf 0.08 1.56 -2.61; Hf -2.34 0.65 1.90; O -0.91 -0.57 2.94; O -0.89 2.12 2.29; Hf 1.14 -0.38 3.19; Hf 2.95 1.83 -0.64; Hf 0.45 3.24 1.33; Hf -0.99 -3.40 -0.53; O 2.76 -2.31 0.00"}, "highest_top": {"distance_from_the_lowest_site_Å": 6.9, "film's_bonds_changed_since_then": {"broken": {"Hf–O": 7}, "made": {"Hf–O": 6}}, "neighbours_Å": "N 1.86, O 1.90, O 2.05, O 2.08, O 2.66", "guest's_Bader_charge_e": 1.83, "cell's_moment_μB": 1.0, "guest's_Hirshfeld_moment_μB": 0.73, "highest_filled_level": {"over_the_film's_valence_edge_eV": -0.12, "share_on_the_guest": 0.41}, "lowest_empty_level": {"over_the_film's_valence_edge_eV": 1.1, "share_on_the_guest": 0.55}, "film's_strain_energy_eV": 7.84, "atoms_within_3.6_Å_of_the_guest_xyz": "N -0.47 -1.08 1.44; O 0.05 1.90 -0.03; O 1.76 -0.12 -1.05; O -2.05 0.30 0.04; Si -2.07 -0.31 1.62; O -0.41 0.65 -2.54; Hf 0.60 -1.78 -2.07; O 2.19 -2.10 0.86; Hf 0.36 -3.05 0.99; Si 2.61 1.20 -1.67; Si -0.90 3.18 -0.36; Si -3.11 1.45 -0.77; O -1.77 0.47 3.00; Si 0.10 2.27 -2.79"}, "hops": [{"top_eV": 4.09, "neighbours_at_the_top_Å": "O 1.88, O 2.04, O 2.10, O 2.14, O 2.71", "next_site_eV": 1.99, "neighbours_there_Å": "O 1.88, O 1.98, O 2.14, N 2.21, O 2.24", "guest_moves_Å": 5.8, "film's_largest_move_Å": 2.4, "lesser_sites_passed": 6}, {"top_eV": 4.34, "neighbours_at_the_top_Å": "N 1.86, O 1.90, O 2.05, O 2.08, O 2.66", "next_site_eV": 3.09, "neighbours_there_Å": "N 1.94, O 1.98, O 2.05, O 2.08, O 2.16", "guest_moves_Å": 2.8, "film's_largest_move_Å": 1.3, "lesser_sites_passed": 2}, {"top_eV": 3.98, "neighbours_at_the_top_Å": "N 1.89, O 2.01, N 2.23, O 2.44, O 2.60, Hf 2.65, N 2.85", "next_site_eV": 3.26, "neighbours_there_Å": "N 1.94, N 2.25, O 2.30, O 2.31, N 2.43, N 2.50, Hf 2.79", "guest_moves_Å": 1.8, "film's_largest_move_Å": 1.2, "lesser_sites_passed": 1}, {"top_eV": 4.21, "neighbours_at_the_top_Å": "N 1.78, N 2.03, O 2.27, O 2.43, Hf 2.77, N 2.87", "next_site_eV": 2.83, "neighbours_there_Å": "N 1.84, N 1.92, O 2.17, N 2.60, O 2.83, Hf 3.06", "guest_moves_Å": 2.0, "film's_largest_move_Å": 1.8, "lesser_sites_passed": 1}, {"top_eV": 3.56, "top_is": "the highest point of a pull or a band, as no saddle converged", "neighbours_at_the_top_Å": "N 1.83, N 2.06, O 2.32, N 2.43, O 2.46, Hf 2.71, O 2.75", "next_site_eV": 0.96, "neighbours_there_Å": "O 1.97, O 2.00, N 2.00, N 2.18, O 2.30, Hf 2.63", "guest_moves_Å": 1.4, "film's_largest_move_Å": 1.6, "lesser_sites_passed": 1}, {"top_eV": 3.6, "neighbours_at_the_top_Å": "N 1.88, O 1.89, O 1.91, O 2.63", "next_site_eV": 3.49, "neighbours_there_Å": "N 1.90, O 1.90, O 1.99, O 2.20", "guest_moves_Å": 1.9, "film's_largest_move_Å": 1.2, "lesser_sites_passed": 1}], "film's_bonds_changed_at_the_end": {"broken": {"Hf–N": 3, "Hf–O": 9, "Si–O": 1}, "made": {"Hf–N": 2, "Hf–O": 8, "Si–O": 1}}, "lasting_change_in_the_film_eV": 0.93}}}, "doubts": ["Some of these results are doubtful; see the notes after them."], "notes_on_the_results": {"doubts": ["At the highest top in cell 1, the state in PBEsol has a moment of about 1 μB, but the structure was found with 3.", "In cell 2 the guest leaves the film damaged, so a lower way probably exists, which may be a collective one."]}, "run_times": ["further relaxations at one charge, in r²SCAN at the searches' cutoff, in our DFT code, 2 runs (111 atoms): 160 to 189 s each on one H100.", "a stretch of the search for hops, in r²SCAN at the searches' cutoff, in our DFT code, 7 runs (111 atoms): 933 to 4,223 s each on one H100.", "searches for saddles and their ends with a learned potential, and not DFT, 4 runs (111 atoms): 571 to 725 s each on one shared H100.", "saddles from proposed paths, in r²SCAN at the searches' cutoff, in our DFT code, 2 runs (111 atoms): 702 to 742 s each on one H100.", "bands that could complete a lower chain, in r²SCAN at the searches' cutoff, in our DFT code, 2 runs (111 atoms): 83 to 163 s each on one H100.", "single points in r²SCAN, with the search for lower states, in our DFT code, 8 runs (110 to 111 atoms): 123 to 1,517 s each on 8 vCPUs (AMD EPYC 9755).", "single points in r²SCAN, then r²SCAN+rVV10, then PBEsol, with the search for lower states, in our DFT code, 5 runs (111 atoms): 327 to 617 s each on 8 vCPUs (AMD EPYC 9755).", "single points in HSE06, then DD-PBE0, with the search for lower states, in our DFT code, 5 runs (111 atoms): 38 to 64 s each on one H100.", "relaxations of the film with the guest taken out, in r²SCAN at the searches' cutoff, in our DFT code, 2 runs (110 atoms): 417 to 519 s each on 4 vCPUs (AMD EPYC 9755)."]}